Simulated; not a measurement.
{"material": "amorphous BGaO₃ on monolayer MoS₂", "family": "amorphous insulators on monolayer channels", "design": {"channel": "MoS2", "host": "Ga", "guest": "B", "share": 0.5, "nitrogen": 0}, "what": "one periodic stack of amorphous BGaO₃ and monolayer MoS₂, with two interfaces", "formula": "Ga28Mo12B28H8O88S24", "method": "A stack is periodic, with one perfect trigonal prismatic sheet of 12 formula units between the two faces of a film of the insulator. The film was melted and quenched alone by the learned potential PET-MAD, with every mass set to 25 u, and four hydrogens on each face, which extra anions balance (two H₂O in an oxide). Restraints kept it within 21 Å, the anions apart, and each hydrogen on an anion near its face. That potential, with D3's dispersion, laid the sheet on the film and set the stack's height. Then r²SCAN+rVV10 relaxed its atoms for up to about eight steps at Γ, and r²SCAN at one other k-point lined up the sheet and the film's middle by the potentials at their atoms. The insulator's edges are medians over 6 cells of the glass alone, which PET-MAD quenched and r²SCAN relaxed. They are from PBE0 with 1/ε∞ of exact exchange, in one snapshot of PET-MAD's zero-point and 300 K vibrations. The sheet is cut from the 2H crystal, as r²SCAN+rVV10 relaxes that. Its edges are the free sheet's in HSE06, each moved as spin–orbit coupling moves r²SCAN's. The code is our DFT code, but for the crystal, the spin–orbit shifts and the glass's ε∞, which are VASP's.", "check_against_measurements": {"summary": "This method failed its check, against 20 barriers for holes by photoemission on MoS₂ and WS₂ of one or more layers. A change of insulator was 1.31 eV off (root mean square), where 0.5 was allowed and predicting no change gives 1.28. The values were 1.0 eV off, and the worst, one each of TiO₂ and ZnO, 2.5 eV. Three changes of channel on silica were 0.95 eV off, against 0.57. Six conduction edges by internal photoemission were from 0.4 eV too low to 1.4 eV too high. These figures are from before hydrogen was tethered to the anions in the melt. The channel's gap, which the barrier for electrons subtracts, is unchecked, as are the density, the permittivity and the bonds.", "properties": {}}, "caveats": ["The barriers rest on the dipoles of the film's faces, which the potential and the assumed amount of hydrogen set, and the standard errors leave that out. The potential feels no long-range field, and nothing keeps a film unpolarised. So a stack's barriers are for the film's middle, between faces whose own can differ by 2 eV. An insulator that is grown on a sheet may meet it quite differently, and its screening of the sheet's gap isn't included.", "A stack has a gap if r²SCAN gives it over 0.3 eV at its one k-point. The others are averaged in, and the mean is unsound if they are the majority.", "By our own rule, a cell is partly crystallised if its cations' strongest Bragg peak is over half a perfect crystal's. Glassy ones have 0.15 to 0.4 of it, and some lie between.", "The hybrid's gaps of these glasses can miss those of real films by about 2 eV either way. Silica's is 9.9 eV against a measured 8.9 (Afanas'ev and Stesmans, 2000).", "The quick quench leaves defects in some films, such as molecules of water, or silicon with under four anions."], "this_stack": {"electron_barrier_ev": 1.131, "hole_barrier_ev": 3.721, "r2scan_gap_at_one_k_point_ev": 2.136}, "mean_of_all_stacks": {"electron_barrier_ev": 1.226, "hole_barrier_ev": 3.627, "percent_with_a_gap": 100.0}, "partly_crystallised": false, "strongest_bragg_peak_of_the_cations": 0.168, "closest_pair_across_without_hydrogen": {"atoms": "S–O", "angstrom": 2.97}, "hydrogens_on_no_anion": 0, "oxygens_with_two_or_more_hydrogens": 0, "quench_ps": 15.0, "structure_from_learned_potential": {"lattice_angstrom": [[11.0, 0.0, 0.0], [-5.5, 9.526, 0.0], [0.0, 0.0, 25.588]], "sites_fractional": [["Mo", 0.1613, 0.662, 0.0545], ["S", 0.828, 0.3278, 0.9932], ["S", 0.826, 0.326, 0.1134], ["Mo", 0.3275, 0.9949, 0.0545], ["S", 0.9946, 0.662, 0.9936], ["S", 0.9941, 0.662, 0.1149], ["Mo", 0.1604, 0.1607, 0.0549], ["S", 0.8273, 0.8279, 0.994], ["S", 0.828, 0.8284, 0.1156], ["Mo", 0.3282, 0.495, 0.0552], ["S", 0.9944, 0.1604, 0.994], ["S", 0.9941, 0.1613, 0.1157], ["Mo", 0.495, 0.8287, 0.0549], ["S", 0.1617, 0.4939, 0.9945], ["S", 0.1606, 0.4955, 0.1153], ["Mo", 0.4944, 0.3279, 0.0547], ["S", 0.161, 0.995, 0.9939], ["S", 0.1608, 0.9947, 0.1153], ["Mo", 0.6612, 0.6619, 0.055], ["S", 0.3273, 0.328, 0.9943], ["S", 0.3274, 0.3276, 0.1157], ["Mo", 0.8276, 0.9943, 0.0548], ["S", 0.4946, 0.6618, 0.9944], ["S", 0.495, 0.6626, 0.1159], ["Mo", 0.6596, 0.1594, 0.0537], ["S", 0.3291, 0.8292, 0.9941], ["S", 0.3278, 0.8289, 0.1154], ["Mo", 0.8274, 0.495, 0.0542], ["S", 0.4932, 0.1611, 0.9934], ["S", 0.4944, 0.161, 0.1152], ["Mo", 0.9942, 0.8284, 0.0545], ["S", 0.6605, 0.4953, 0.9939], ["S", 0.6615, 0.4951, 0.1154], ["Mo", 0.9947, 0.327, 0.0545], ["S", 0.6614, 0.9931, 0.9936], ["S", 0.6613, 0.9955, 0.1155], ["O", 0.4211, 0.0611, 0.4232], ["Ga", 0.778, 0.8395, 0.7313], ["O", 0.1022, 0.1562, 0.378], ["B", 0.4817, 0.8664, 0.3067], ["O", 0.8427, 0.2434, 0.2484], ["O", 0.8065, 0.5874, 0.4624], ["O", 0.6548, 0.3369, 0.6181], ["O", 0.2036, 0.6547, 0.5314], ["O", 0.5299, 0.0477, 0.6684], ["O", 0.0596, 0.9072, 0.8208], ["B", 0.9882, 0.6286, 0.6359], ["B", 0.6028, 0.4307, 0.6177], ["O", 0.8876, 0.9989, 0.5972], ["O", 0.9905, 0.7297, 0.516], ["B", 0.1058, 0.0995, 0.5089], ["Ga", 0.1469, 0.7754, 0.5583], ["O", 0.3733, 0.1566, 0.5912], ["O", 0.4676, 0.7138, 0.5405], ["Ga", 0.5777, 0.4849, 0.7291], ["O", 0.2355, 0.6864, 0.3656], ["O", 0.0066, 0.2926, 0.4152], ["B", 0.0373, 0.7783, 0.804], ["O", 0.7277, 0.503, 0.8477], ["O", 0.9269, 0.1807, 0.3298], ["Ga", 0.2923, 0.8973, 0.3785], ["Ga", 0.878, 0.3179, 0.4589], ["B", 0.0939, 0.0369, 0.3565], ["O", 0.8639, 0.9301, 0.7912], ["B", 0.6861, 0.2921, 0.3768], ["O", 0.8998, 0.7833, 0.7024], ["B", 0.2429, 0.479, 0.7657], ["O", 0.5073, 0.3771, 0.801], ["O", 0.6464, 0.2712, 0.8165], ["Ga", 0.8481, 0.1606, 0.7378], ["O", 0.836, 0.394, 0.5337], ["O", 0.0748, 0.1255, 0.8224], ["B", 0.4706, 0.6653, 0.7376], ["Ga", 0.3134, 0.282, 0.5821], ["O", 0.9736, 0.0683, 0.4918], ["O", 0.5713, 0.9945, 0.8717], ["Ga", 0.0067, 0.6771, 0.44], ["O", 0.7513, 0.6275, 0.5486], ["Ga", 0.3244, 0.161, 0.4212], ["O", 0.8122, 0.6001, 0.2737], ["O", 0.3534, 0.0902, 0.8355], ["O", 0.5357, 0.4346, 0.5701], ["B", 0.429, 0.9804, 0.7063], ["Ga", 0.445, 0.983, 0.8269], ["B", 0.1001, 0.2292, 0.7882], ["O", 0.697, 0.3403, 0.2266], ["O", 0.0393, 0.198, 0.7371], ["O", 0.7291, 0.1105, 0.5938], ["B", 0.3891, 0.0753, 0.5556], ["Ga", 0.5688, 0.0776, 0.4626], ["O", 0.2026, 0.8037, 0.4425], ["O", 0.6968, 0.2587, 0.4287], ["O", 0.9726, 0.4532, 0.3331], ["O", 0.984, 0.9385, 0.3294], ["O", 0.074, 0.0162, 0.6501], ["O", 0.2157, 0.0278, 0.369], ["Ga", 0.1153, 0.486, 0.3912], ["O", 0.8906, 0.4259, 0.8277], ["Ga", 0.2547, 0.7319, 0.7492], ["O", 0.2231, 0.4863, 0.3309], ["Ga", 0.2181, 0.5047, 0.5635], ["B", 0.9729, 0.1671, 0.3824], ["O", 0.0804, 0.7705, 0.6288], ["O", 0.376, 0.6437, 0.8511], ["O", 0.228, 0.0852, 0.731], ["O", 0.0065, 0.5079, 0.4444], ["B", 0.284, 0.6911, 0.8568], ["O", 0.6979, 0.8771, 0.5121], ["O", 0.5155, 0.2883, 0.7132], ["O", 0.2198, 0.1315, 0.4814], ["O", 0.3047, 0.9381, 0.5471], ["O", 0.2952, 0.8738, 0.6953], ["Ga", 0.8158, 0.0483, 0.5403], ["O", 0.1965, 0.3628, 0.7984], ["B", 0.5613, 0.8235, 0.5089], ["O", 0.4057, 0.719, 0.2999], ["O", 0.5631, 0.8037, 0.6258], ["Ga", 0.3683, 0.452, 0.4674], ["Ga", 0.4021, 0.1829, 0.7687], ["O", 0.3734, 0.5223, 0.7432], ["Ga", 0.6864, 0.2349, 0.5622], ["O", 0.6035, 0.6791, 0.7352], ["Ga", 0.6392, 0.5199, 0.4176], ["O", 0.8079, 0.1865, 0.8049], ["B", 0.2925, 0.634, 0.3296], ["B", 0.8623, 0.5319, 0.8368], ["B", 0.6247, 0.3851, 0.8235], ["O", 0.6187, 0.9357, 0.2907], ["O", 0.182, 0.6383, 0.8933], ["O", 0.6694, 0.2111, 0.3368], ["O", 0.943, 0.4714, 0.2119], ["O", 0.7585, 0.9858, 0.7041], ["B", 0.9529, 0.4348, 0.5644], ["O", 0.3367, 0.6046, 0.616], ["B", 0.9139, 0.9886, 0.4436], ["O", 0.8609, 0.0427, 0.4084], ["O", 0.4942, 0.8707, 0.4732], ["B", 0.8245, 0.349, 0.2279], ["O", 0.1675, 0.5427, 0.7581], ["O", 0.4416, 0.7691, 0.7378], ["Ga", 0.6442, 0.2508, 0.6834], ["O", 0.4214, 0.9369, 0.3279], ["O", 0.2963, 0.7969, 0.8224], ["Ga", 0.7416, 0.1162, 0.3034], ["O", 0.7023, 0.4258, 0.3701], ["O", 0.6035, 0.5101, 0.6563], ["O", 0.9946, 0.5453, 0.5986], ["B", 0.9931, 0.9833, 0.8108], ["O", 0.8096, 0.2704, 0.6978], ["Ga", 0.0282, 0.3491, 0.2912], ["O", 0.7585, 0.148, 0.4959], ["O", 0.2583, 0.3209, 0.6438], ["O", 0.7656, 0.5645, 0.748], ["Ga", 0.6552, 0.981, 0.6462], ["Ga", 0.8703, 0.5411, 0.3292], ["B", 0.0197, 0.033, 0.603], ["B", 0.8462, 0.6498, 0.5104], ["O", 0.4635, 0.0384, 0.756], ["B", 0.6124, 0.5417, 0.5346], ["O", 0.0304, 0.372, 0.5593], ["Ga", 0.8572, 0.7945, 0.3702], ["B", 0.7837, 0.2924, 0.8163], ["O", 0.4327, 0.3585, 0.4233], ["O", 0.9613, 0.6967, 0.3723], ["O", 0.0922, 0.7698, 0.7563], ["O", 0.1273, 0.3814, 0.2312], ["Ga", 0.1693, 0.1837, 0.6889], ["O", 0.9043, 0.5754, 0.6775], ["B", 0.4573, 0.7099, 0.5959], ["O", 0.1204, 0.1044, 0.5636], ["O", 0.2821, 0.3896, 0.5324], ["O", 0.9708, 0.6682, 0.8377], ["O", 0.519, 0.1392, 0.5264], ["O", 0.5597, 0.5527, 0.4882], ["Ga", 0.1198, 0.8938, 0.6934], ["O", 0.6745, 0.6685, 0.3783], ["Ga", 0.3009, 0.7192, 0.469], ["B", 0.8553, 0.6403, 0.7101], ["O", 0.9254, 0.8754, 0.437], ["O", 0.2886, 0.5532, 0.4435], ["H", 0.7092, 0.4338, 0.2311], ["H", 0.2253, 0.4409, 0.2394], ["H", 0.0257, 0.4594, 0.2101], ["H", 0.8915, 0.6584, 0.2517], ["H", 0.1137, 0.668, 0.8888], ["H", 0.6631, 0.0399, 0.8553], ["H", 0.2511, 0.0332, 0.838], ["H", 0.3551, 0.5652, 0.8735]]}, "structure_after_r2scan": {"lattice_angstrom": [[11.0, 0.0, 0.0], [-5.5, 9.526, 0.0], [0.0, 0.0, 25.588]], "sites_fractional": [["Mo", 0.1716, 0.6224, 0.0374], ["S", 0.838, 0.2889, 0.9763], ["S", 0.8368, 0.2875, 0.0982], ["Mo", 0.3381, 0.9563, 0.0374], ["S", 0.0038, 0.6219, 0.9767], ["S", 0.0054, 0.6236, 0.0981], ["Mo", 0.1714, 0.1227, 0.0376], ["S", 0.8375, 0.7893, 0.9764], ["S", 0.8386, 0.7891, 0.0988], ["Mo", 0.338, 0.4555, 0.0383], ["S", 0.0045, 0.1224, 0.9766], ["S", 0.005, 0.1225, 0.0989], ["Mo", 0.5053, 0.7896, 0.0377], ["S", 0.172, 0.4545, 0.9773], ["S", 0.1707, 0.456, 0.099], ["Mo", 0.5045, 0.2889, 0.038], ["S", 0.1714, 0.9564, 0.9761], ["S", 0.1712, 0.9557, 0.0984], ["Mo", 0.6716, 0.6226, 0.0378], ["S", 0.3383, 0.2897, 0.9768], ["S", 0.3377, 0.2885, 0.0991], ["Mo", 0.8382, 0.9558, 0.0379], ["S", 0.5044, 0.6218, 0.9769], ["S", 0.5052, 0.6231, 0.0989], ["Mo", 0.6709, 0.1218, 0.0373], ["S", 0.3391, 0.7902, 0.9767], ["S", 0.3381, 0.7895, 0.0985], ["Mo", 0.8378, 0.4554, 0.0378], ["S", 0.5046, 0.1232, 0.9765], ["S", 0.5046, 0.1218, 0.0987], ["Mo", 0.0047, 0.7895, 0.0372], ["S", 0.6709, 0.4552, 0.9771], ["S", 0.6717, 0.4561, 0.0989], ["Mo", 0.0046, 0.2887, 0.0378], ["S", 0.6724, 0.9554, 0.9768], ["S", 0.6714, 0.9561, 0.0988], ["O", 0.4224, 0.0818, 0.4274], ["Ga", 0.7767, 0.8461, 0.7345], ["O", 0.0946, 0.1729, 0.3845], ["B", 0.4727, 0.8798, 0.3137], ["O", 0.8377, 0.2576, 0.2562], ["O", 0.8127, 0.6104, 0.4691], ["O", 0.6579, 0.3477, 0.6229], ["O", 0.2012, 0.6791, 0.5297], ["O", 0.5264, 0.0556, 0.6722], ["O", 0.0581, 0.9157, 0.8243], ["B", 0.9921, 0.6324, 0.6399], ["B", 0.6047, 0.4406, 0.6214], ["O", 0.8825, 0.0014, 0.6009], ["O", 0.9931, 0.7547, 0.5236], ["B", 0.1041, 0.1106, 0.5143], ["Ga", 0.152, 0.7955, 0.5623], ["O", 0.3755, 0.1733, 0.5988], ["O", 0.4626, 0.7257, 0.5421], ["Ga", 0.5723, 0.4901, 0.7326], ["O", 0.2716, 0.7102, 0.388], ["O", 0.9955, 0.3002, 0.4241], ["B", 0.0342, 0.7865, 0.8073], ["O", 0.7191, 0.5111, 0.8494], ["O", 0.9146, 0.1923, 0.3379], ["Ga", 0.2911, 0.9249, 0.3838], ["Ga", 0.8782, 0.3381, 0.4683], ["B", 0.0919, 0.0584, 0.3612], ["O", 0.8615, 0.9359, 0.7944], ["B", 0.6867, 0.3106, 0.3846], ["O", 0.8957, 0.7869, 0.7056], ["B", 0.2419, 0.4846, 0.7684], ["O", 0.4978, 0.3791, 0.8049], ["O", 0.6385, 0.2755, 0.8217], ["Ga", 0.843, 0.1647, 0.7421], ["O", 0.8357, 0.4129, 0.5388], ["O", 0.0689, 0.1325, 0.8277], ["B", 0.4697, 0.6731, 0.741], ["Ga", 0.3102, 0.294, 0.5899], ["O", 0.9707, 0.0778, 0.4975], ["O", 0.5745, 0.9913, 0.8699], ["Ga", 0.0046, 0.6963, 0.4437], ["O", 0.7531, 0.6499, 0.5546], ["Ga", 0.3232, 0.1791, 0.4262], ["O", 0.816, 0.5895, 0.2744], ["O", 0.3507, 0.0922, 0.8399], ["O", 0.5427, 0.4469, 0.5732], ["B", 0.4257, 0.9878, 0.7102], ["Ga", 0.4409, 0.9843, 0.8307], ["B", 0.0962, 0.2355, 0.7928], ["O", 0.6736, 0.3097, 0.2186], ["O", 0.0336, 0.2027, 0.742], ["O", 0.7295, 0.1203, 0.6], ["B", 0.3937, 0.0942, 0.5629], ["Ga", 0.5663, 0.0941, 0.4686], ["O", 0.1938, 0.8335, 0.4462], ["O", 0.6969, 0.2742, 0.436], ["O", 0.99, 0.4779, 0.34], ["O", 0.984, 0.9589, 0.3337], ["O", 0.0681, 0.022, 0.6552], ["O", 0.2164, 0.0535, 0.3726], ["Ga", 0.1166, 0.4879, 0.4021], ["O", 0.8824, 0.4347, 0.8279], ["Ga", 0.2511, 0.7381, 0.7518], ["O", 0.2424, 0.5053, 0.349], ["Ga", 0.224, 0.5259, 0.5527], ["B", 0.9624, 0.1776, 0.39], ["O", 0.0802, 0.7755, 0.6328], ["O", 0.3937, 0.6665, 0.8541], ["O", 0.2232, 0.0897, 0.7358], ["O", 0.005, 0.5265, 0.4483], ["B", 0.282, 0.6873, 0.8555], ["O", 0.692, 0.8907, 0.5147], ["O", 0.5107, 0.2932, 0.7175], ["O", 0.2177, 0.1446, 0.4863], ["O", 0.3121, 0.9568, 0.5549], ["O", 0.2923, 0.8812, 0.6989], ["Ga", 0.8118, 0.0567, 0.5453], ["O", 0.1962, 0.3689, 0.8011], ["B", 0.5549, 0.8377, 0.5112], ["O", 0.4095, 0.733, 0.3124], ["O", 0.5492, 0.809, 0.6292], ["Ga", 0.3718, 0.4591, 0.4734], ["Ga", 0.3971, 0.1861, 0.7731], ["O", 0.374, 0.5291, 0.7466], ["Ga", 0.6905, 0.2467, 0.567], ["O", 0.6025, 0.6871, 0.7389], ["Ga", 0.6467, 0.5426, 0.4234], ["O", 0.8018, 0.1932, 0.8087], ["B", 0.313, 0.6489, 0.348], ["B", 0.8531, 0.5401, 0.8376], ["B", 0.6159, 0.3895, 0.8275], ["O", 0.6098, 0.9516, 0.298], ["O", 0.1628, 0.5993, 0.8808], ["O", 0.6634, 0.2281, 0.3441], ["O", 0.9197, 0.4627, 0.2045], ["O", 0.7544, 0.9908, 0.7075], ["B", 0.9587, 0.4498, 0.5659], ["O", 0.3222, 0.6088, 0.6133], ["B", 0.9106, 0.9985, 0.4493], ["O", 0.8531, 0.0501, 0.415], ["O", 0.4894, 0.8875, 0.476], ["B", 0.8091, 0.3441, 0.2255], ["O", 0.1675, 0.5492, 0.761], ["O", 0.439, 0.7757, 0.7409], ["Ga", 0.6406, 0.2581, 0.6876], ["O", 0.4014, 0.946, 0.3289], ["O", 0.2904, 0.7994, 0.8254], ["Ga", 0.7313, 0.1307, 0.3106], ["O", 0.7116, 0.447, 0.3783], ["O", 0.6005, 0.517, 0.6602], ["O", 0.0034, 0.5461, 0.6054], ["B", 0.9902, 0.9904, 0.8151], ["O", 0.8045, 0.2751, 0.7028], ["Ga", 0.012, 0.3558, 0.2968], ["O", 0.7558, 0.1633, 0.5039], ["O", 0.257, 0.3301, 0.6519], ["O", 0.7606, 0.566, 0.7503], ["Ga", 0.6485, 0.9852, 0.6503], ["Ga", 0.876, 0.5545, 0.3343], ["B", 0.0151, 0.0382, 0.6076], ["B", 0.8511, 0.6748, 0.5172], ["O", 0.4603, 0.0443, 0.76], ["B", 0.6167, 0.5579, 0.5394], ["O", 0.0339, 0.39, 0.5506], ["Ga", 0.8597, 0.8127, 0.3736], ["B", 0.7767, 0.2991, 0.8195], ["O", 0.4345, 0.3729, 0.4272], ["O", 0.9621, 0.7138, 0.375], ["O", 0.0886, 0.7771, 0.7595], ["O", 0.1288, 0.4098, 0.2422], ["Ga", 0.1636, 0.1888, 0.6945], ["O", 0.9036, 0.5805, 0.6807], ["B", 0.4458, 0.7173, 0.5975], ["O", 0.1184, 0.1124, 0.5692], ["O", 0.2873, 0.3952, 0.5379], ["O", 0.9627, 0.6756, 0.8399], ["O", 0.5205, 0.1596, 0.5321], ["O", 0.5638, 0.5678, 0.4926], ["Ga", 0.1157, 0.8988, 0.6972], ["O", 0.6771, 0.6867, 0.3823], ["Ga", 0.2944, 0.737, 0.4647], ["B", 0.8518, 0.6437, 0.713], ["O", 0.9269, 0.8887, 0.4413], ["O", 0.2716, 0.5478, 0.4621], ["H", 0.6661, 0.3909, 0.2097], ["H", 0.2251, 0.4677, 0.2532], ["H", 0.0081, 0.4619, 0.2067], ["H", 0.8817, 0.6078, 0.2464], ["H", 0.0902, 0.6234, 0.8768], ["H", 0.666, 0.0473, 0.8538], ["H", 0.249, 0.038, 0.8451], ["H", 0.3805, 0.5876, 0.875]]}, "definitions": "The barrier for holes is the channel's valence edge less the insulator's, and that for electrons is the insulator's conduction edge less the channel's. By our own rule, the glass's valence edge passes over one filled level for every 20 anions, which in oxides usually puts it 0.2 to 0.7 eV under the highest, and with nitrogen can put it further. Its conduction edge passes over up to as many empty levels that are spread over fewer than ten atoms.", "run_times": ["r²SCAN and HSE06 on the channel in our DFT code, 2 runs (3 to 12 atoms): 8 to 30 s each on 16 vCPUs (AMD EPYC, Intel Xeon).", "melt, quench and vibrations of the glass with PET-MAD, 6 runs (125 atoms): 2,624 to 2,868 s each on 4 vCPUs (AMD EPYC).", "r²SCAN relaxation of the glass in our DFT code, 6 runs (125 atoms): 252 to 735 s each on 16 vCPUs (AMD EPYC).", "levels of the glass in our DFT code, once with HSE06 and twice with dielectric-dependent PBE0, 6 runs (125 atoms): 274 to 539 s each on 16 vCPUs (AMD EPYC, Intel Xeon).", "melt and quench of the film with PET-MAD, 16 runs (152 atoms): 1,190 to 2,886 s each on 4 vCPUs (AMD EPYC, Intel Xeon).", "relaxation of the sheet on the film with PET-MAD and D3, 16 runs (188 atoms): 301 to 707 s each on 4 vCPUs (AMD EPYC, Intel Xeon).", "r²SCAN+rVV10 relaxation of the stack in our DFT code, 16 runs (188 atoms): 65 to 284 s each on 16 vCPUs (AMD EPYC, Intel Xeon)."]}